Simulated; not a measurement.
{"formula": "Sr4Ti4O11", "space_group": "Amm2", "property": "surface energy and work function", "of": {"face": "(0 1 1)", "terminations": ["half a plane of O, with Sr2Ti2O at 1.38 Å beneath it as cut", "half a plane of O, with Sr2Ti2O2 at 1.40 Å beneath it as cut"]}, "method": {"name": "r²SCAN on a slab", "program": "dft", "known_error": "In our r²SCAN tests on four faces of Fe and Ni, work functions were 0.25 to 1.0 eV too low, and Fe's mean surface energy matched measurement; other magnets' are untested."}, "notes": ["The slab was started in the crystal's magnetic order, and no other was tried at the face.", "The surface stress is rough: in our test on one face of a metal, it went from 0.8 to 1.9 N/m with the mesh and the thickness.", "The cut leaves half of one plane on each side, and a face that ends in a whole plane can have very different values.", "The cut breaks 25.4 Sr–O (2.70 to 2.84 Å) and 9.2 Ti–O (1.94 to 1.99 Å) bonds per nm², for the two new faces together.", "The slab's two sides differ, so its energy and stress are their means, and any pair of numbers is in the order of the terminations.", "The slab's atoms weren't shaken in DFT, so any distortion that orders the orbitals at the face may have been missed. In our tests with a U on six faces whose ions have a choice of orbitals, shaking lowered two surface energies, by 12 and 23%.", "The slab is bare and stoichiometric. A learned potential (PET-OMat) chose its cut and starting positions, from which r²SCAN relaxed it, with its middle held. A reconstruction may have been missed, and no other thickness was tried.", "The remaining notes are on the crystal's structure and ground state.", "Without a U, r²SCAN can turn an insulating oxide or halide with moments into a metal.", "r²SCAN can give a metal moments that are too large, or that the real one lacks, and can choose the wrong order."], "caution": "Some of these results are doubtful; see the notes after them.", "values": {"mean_surface_energy_J_per_m2": 1.34, "work_function_eV": [3.91, 3.32], "mean_tensile_surface_stress_averaged_over_directions_N_per_m": 0.2, "outer_atoms_move_out_from_slab_middle_A": [{"O": -0.31}, {"O": -0.34}]}, "structure": {"cell": {"a": 7.805, "b": 7.845, "c": 7.834}, "sites": [["Sr", "4d", 0, 0.2489, 0], ["Sr", "4e", 0.5, 0.2495, 0.0009], ["Ti", "4c", 0.2419, 0, 0.7494], ["Ti", "4c", 0.2542, 0, 0.251], ["O", "2a", 0, 0, 0.2604], ["O", "2a", 0, 0, 0.7366], ["O", "2b", 0.5, 0, 0.2382], ["O", "4c", 0.2474, 0, 0.9968], ["O", "4c", 0.2694, 0, 0.5033], ["O", "8f", 0.2583, 0.2468, 0.7507]], "relaxed_in": "r²SCAN", "starting_structure": "a calculated one from the Open Quantum Materials Database", "slab": {"atoms": 38, "thickness_A": 11.1, "surface_cell": {"a": 5.54, "b": 7.8, "gamma": 90.0}}}, "ground_state": {"method": "r²SCAN", "program": "dft", "energy_above_hull_meV_per_atom": 35, "magnetic_order": "ferromagnetic", "kind_of_order_is_decided_in_this_method": false}, "notes_on_the_results": {"notes": ["In r²SCAN+U (U = 1.4 eV on Ti) the crystal is a metal. Here it's relaxed and cut without the U, which our slabs keep only for closed shells, or for magnets with a clear gap. The slab's d or f electrons may still have settled in other orbitals than the crystal's, which isn't checked directly.", "The remaining notes are on the crystal's structure and ground state.", "The crystal's relaxation began in space group Pm with 19 atoms in the primitive cell, and ended within 0.03 Å of the higher symmetry of space group Amm2.", "The magnetic order is undecided, since the lowest states are too close to rank with confidence."]}, "run_times": {"this_property": ["The learned potential PET-OMat, first guess at the structure, which DFT may not use (19 atoms): 8 s on 4 vCPUs (Intel Xeon).", "The learned potential PET-OMat, screening and relaxations of candidate slabs, 3 runs (at most 96 atoms): from 68 s (1 face) to 4.7 min (12 faces) on 16 vCPUs, summing to 7.0 min.", "r²SCAN relaxation in a fixed cell, 5 runs (spin-polarised, cell with vacuum): from 2.9 min (38 atoms, 35 k-points, 6 steps) to 11 min (76 atoms, 28 k-points, 6 steps) on 16 vCPUs (AMD EPYC), summing to 32 min.", "r²SCAN single point, 7 runs (spin-polarised): from 1.9 min (19 atoms, 840 k-points) to 7.5 min (57 atoms, 60 k-points, cell with vacuum) on 16 vCPUs (AMD EPYC), summing to 29 min.", "r²SCAN single point (76 atoms, 50 k-points, spin-polarised, cell with vacuum): 5.9 min on 32 vCPUs (AMD EPYC).", "Together these used 21 vCPU-hours.", "These runs were for 4 cuts of its faces together."]}}